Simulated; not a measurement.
{"formula": "SrAg2MnV2O8", "space_group": "C2/c", "property": "surface energy and band edges", "of": {"face": "(0 0 1)", "termination": "half a plane of SrO2, with V at 1.65 Å beneath it as cut"}, "method": {"name": "r²SCAN+U (U = 1.7 eV on Mn and 1 eV on V) on a slab, with HSE06 for the band edges that are marked so", "program": "dft", "known_error": "Magnets with a gap are untested, and on ten faces of other crystals ionisation energies were on average 0.8 eV too low in r²SCAN and 0.4 eV off in HSE06, and up to 1.7 and 1.1 too low. No slab in those tests had a U."}, "notes": ["The slab was started in the crystal's magnetic order, and no other was tried at the face.", "The band edges are the crystal's own, and leave out the face's states in the gap.", "The moments are sizes, for each element's outermost atoms, however deep those lie. Each is within a sphere whose radius is about 0.4 of its atom's shortest bond, so a change in that bond at the face changes the value by that alone.", "The cut leaves half of one plane on each side, and a face that ends in a whole plane can have very different values.", "The cut breaks 11.0 Sr–O (2.53 to 3.10 Å), 3.7 Ag–O (2.26 Å) and 3.7 V–O (1.69 Å) bonds per nm², for the two new faces together.", "With a U, the d or f electrons at a face may have several states, and no other was sought.", "The slab is bare and stoichiometric. A learned potential (PET-OMat) chose its cut and starting positions, from which r²SCAN+U relaxed it, with its middle held. A reconstruction may have been missed.", "The remaining notes are on the crystal's structure and ground state.", "In our tests on oxides, the gap in r²SCAN with a U missed measured ones by 0.5 eV on average, and was about as often too wide as too narrow.", "r²SCAN+U can choose the wrong magnetic order, or give one to a crystal that really has none."], "caution": "Some of these results are doubtful; see the notes after them.", "values": {"surface_energy_J_per_m2": 0.71, "ionisation_energy_eV": 4.67, "electron_affinity_eV": 2.67, "ionisation_energy_hse06_eV": 5.23, "electron_affinity_hse06_eV": 2.31, "gap_at_face_eV": 1.8, "empty_surface_states_below_conduction_bottom_eV": 0.19, "tensile_surface_stress_averaged_over_directions_N_per_m": 1.6, "outer_atoms_move_out_from_slab_middle_A": {"O": {"least": -0.1, "greatest": 0.08}, "Sr": -0.32}, "moment_within_spheres_of_topmost_atoms_μB": {"Mn": 4.17}, "their_moment_within_spheres_in_the_crystal_μB": {"Mn": 4.16}}, "structure": {"cell": {"a": 9.764, "b": 5.605, "c": 13.789, "beta": 90.55}, "sites": [["Ag", "8f", 0.1623, 0.4484, 0.0959], ["Sr", "4e", 0, 0.9169, 0.25], ["Mn", "4a", 0, 0, 0], ["V", "8f", 0.1735, 0.4607, 0.3696], ["O", "8f", 0.0724, 0.2088, 0.3812], ["O", "8f", 0.112, 0.308, 0.9401], ["O", "8f", 0.1589, 0.097, 0.5977], ["O", "8f", 0.1677, 0.4408, 0.7536]], "relaxed_in": "r²SCAN+U (U = 1.7 eV on Mn and 1 eV on V)", "starting_structure": "a measured one from the Crystallography Open Database", "slab": {"atoms": 112, "thickness_A": 27.6, "surface_cell": {"a": 5.61, "b": 9.76, "gamma": 90.0}}}, "ground_state": {"method": "r²SCAN+U", "program": "dft", "energy_above_hull_meV_per_atom": 23, "magnetic_order": "ferromagnetic", "kind_of_order_is_decided_in_this_method": false}, "notes_on_the_results": {"notes": ["Relaxing forms new V–O bonds of 1.67 Å in place of severed ones.", "It moves O atoms by up to 2.7 Å, so the values are of a face that has rearranged, and may no longer end as it was cut.", "The surface stress isn't converged with thickness: a thinner slab gives 1.1 N/m.", "Another cut of this face gives 0.71 J/m².", "The remaining notes are on the crystal's structure and ground state.", "The magnetic order is undecided, since the lowest states are too close to rank with confidence."]}, "run_times": {"this_property": ["The learned potential PET-OMat, first guess at the structure, which DFT may not use (28 atoms): 8 s on 4 vCPUs (Intel Xeon).", "The learned potential PET-OMat, screening and relaxations of candidate slabs, 4 runs: from 2.7 min (at most 96 atoms, 1 face) to 11 min (at most 96 atoms, 11 faces) on 16 vCPUs (AMD EPYC), summing to 25 min.", "r²SCAN+U relaxation in a fixed cell, 9 runs (spin-polarised, cell with vacuum): from 65 s (56 atoms, 6 k-points, 8 steps) to 8.8 min (140 atoms, 6 k-points, 10 steps) on 16 vCPUs (AMD EPYC), summing to 27 min.", "r²SCAN+U single point, 16 runs (spin-polarised): from 11 s (28 atoms, 40 k-points) to 3.4 min (140 atoms, 8 k-points, cell with vacuum) on 16 vCPUs (AMD EPYC), summing to 23 min.", "r²SCAN+U single point with band energies, 5 runs (spin-polarised): from 11 s (28 atoms, 30 k-points, bands at 1 k-point) to 9.1 min (140 atoms, 8 k-points, bands at 22 k-points, cell with vacuum) on 16 vCPUs (AMD EPYC), summing to 32 min.", "HSE06 single point with band energies (28 atoms, 30 k-points, bands at 3 k-points, spin-polarised): 66 s on 16 vCPUs (AMD EPYC).", "HSE06 single point, 4 runs (spin-polarised, cell with vacuum): from 4.1 min (56 atoms, 6 k-points) to 14 min (112 atoms, 3 k-points) on 16 vCPUs (AMD EPYC), summing to 29 min.", "Together these used 37 vCPU-hours.", "These runs were for 5 cuts of its faces together."]}}